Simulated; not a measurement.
{"material": "amorphous SiO₂/largely crystalline HfO₂ with an oxide layer of 50% Bi and 50% Ca", "family": "dipole layers between amorphous silica and largely crystalline hafnia", "design": {"dopant": "Ca", "codopant": "Bi", "share": 50}, "added_cations_1e14_per_cm2": {"Bi": 3.63, "Ca": 3.63}, "method": "Learned potentials made this structure. NEP89 quenched the two films, and PET-MAD relaxed them, and then, with every mass set to 25 u, melted the middle of the stack at 5000 K, held it at 3200 K for 4.5 ps, cooled it to 1400 K in 9 ps and then to 100 K, and relaxed it. r²SCAN at 500 eV (PAW, Γ point, dipole correction) then relaxed it for up to 12 steps, towards 0.12 eV/Å. Atoms tagged 0 stayed where the potentials put them, and those tagged 2 moved as one body. The undoped stacks' and crystalline oxides' values were calculated beforehand in the DFT code, with the same PAW files. A threshold shift is the vacuum step of a blank, which is the same stack with a layer of HfO₂, less this stack's.", "check_against_measurements": "This method missed its check: for six elements, differences between mean shifts were 0.32 V off, where 0.25 was allowed and predicting no change gives 0.44. That supports a large change's direction, and not its size. The other quantities are unchecked. No measured shift was compared for Bi. No measured shift was compared for Ca.", "limits": "There is no silicon channel, gate metal or fixed charge, and the layer was put at the interface by hand. The potentials have no explicit long-range electrostatics. PET-MAD's energies favour large dipoles more than r²SCAN's do, so it probably exaggerates differences between layers. The slab's free faces can set its gap. The melt's height is fixed by an assumed volume for each oxide, which the added thickness mostly repeats.", "note": "This is one small glass. Its step scatters from glass to glass by 0.6 to 1.2 V, depending on the layer, so only the mean of many is a prediction. A state's shares are as the DFT code divides it among the atoms, and another division would give other shares.", "zero_of_the_shifts": "The blank only adds HfO₂ to HfO₂, which should shift nothing, yet its vacuum step lies 0.26 ± 0.05 V from that of the stack with no layer, for an unknown cause. So the zero of these shifts is unsure by about that much, and those from the blank were mostly more negative than the measured ones.", "threshold_shift_of_all_cells_V": {"mean": -0.897, "standard_error": 0.081, "cells": 127, "mean_from_the_stack_with_no_layer": -0.626}, "r2SCAN": {"vacuum_step_hafnia_less_silica_eV": 0.035, "slab_gap_eV": 3.844, "highest_filled_state_shares": {"O": 0.95, "Si": 0.0, "Hf": 0.04, "Ca": 0.0, "Bi": 0.0}, "lowest_empty_state_shares": {"O": 0.48, "Si": 0.03, "Hf": 0.05, "Ca": 0.01, "Bi": 0.43}, "threshold_shift_V": -1.528, "largest_force_left_eV_per_angstrom": 0.123, "dopants": {"Bi": {"effective_coordination_number": 3.86, "oxygen_bond_angstrom": 2.204, "share_of_its_oxygens_on_Si": 0.56, "share_of_its_oxygens_on_Hf": 0.69}, "Ca": {"effective_coordination_number": 4.23, "oxygen_bond_angstrom": 2.273, "share_of_its_oxygens_on_Si": 0.5, "share_of_its_oxygens_on_Hf": 0.62}}, "Si_O_Si_bridges": 41, "oxygens_on_one_Si": 14, "O_O_bonds": 0}, "HSE06_on_that_structure": {"vacuum_step_hafnia_less_silica_eV": -0.005, "slab_gap_eV": 4.811}, "structure_from_the_learned_potentials": {"cell_angstrom": [10.5, 10.5, 29.0], "elements": "O Si Si O O Si Si O O Si O O Si O O O O O Si O O O O O O O O O Si O O Si O O O Si Si O O O Si O O O Si O O Si O O Si Si Si O Si O O O O Si O O Si Si Si O Si Si O O O O Hf Hf O Hf Hf O O O Hf Hf O O O O O O O O O O Hf O O O Hf Hf Hf O O O O O O Hf O Hf O O O O O O O O O Hf Hf Hf O O O Hf O O O Hf O O Hf Hf Hf O O Hf O O Hf O O Hf O Hf O Ca O O O O O O O O Ca Ca Bi Bi Ca Bi Bi O", "tags": "100010111110100100110000101010101110111100001000010111000110101000100110121112112212122212122221121221112221121211222221211111121211212222111122111111111111111111", "positions_angstrom": [[10.076, 0.007, 9.932], [2.773, 7.508, 5.998], [5.548, 6.995, 6.802], [3.584, 1.217, 7.743], [2.881, 0.952, 10.238], [3.217, 6.475, 8.508], [0.149, 4.883, 10.427], [2.789, 0.197, 16.25], [4.695, 9.797, 9.214], [4.126, 9.776, 16.172], [8.405, 2.466, 9.07], [2.497, 7.604, 7.597], [2.858, 1.286, 11.823], [8.548, 8.969, 5.84], [0.393, 4.509, 6.576], [1.338, 1.004, 12.383], [6.854, 7.806, 7.314], [10.115, 5.268, 8.939], [4.117, 0.762, 9.194], [9.416, 4.015, 11.057], [9.142, 8.653, 8.41], [6.147, 5.694, 6.04], [2.276, 0.732, 5.61], [8.913, 0.657, 7.377], [1.554, 4.078, 10.507], [10.33, 0.14, 5.232], [3.284, 2.842, 12.053], [8.212, 4.478, 7.283], [8.718, 0.098, 10.822], [4.796, 1.503, 5.46], [8.43, 1.588, 11.49], [2.027, 4.667, 6.53], [2.913, 6.843, 10.04], [9.896, 4.635, 14.776], [5.218, 1.92, 9.657], [0.05, 9.358, 8.83], [5.47, 3.501, 9.511], [3.788, 0.324, 12.729], [5.518, 10.441, 15.757], [3.837, 8.539, 15.049], [6.69, 4.342, 6.741], [7.545, 0.778, 5.116], [4.416, 7.71, 5.845], [2.776, 3.269, 6.12], [8.875, 8.742, 13.412], [5.593, 3.934, 7.883], [2.401, 5.958, 5.562], [9.656, 5.201, 7.392], [9.346, 6.672, 6.781], [7.525, 8.885, 14.244], [8.824, 0.057, 5.845], [3.028, 4.213, 11.241], [1.583, 7.442, 10.837], [0.928, 8.396, 9.737], [1.202, 10.078, 5.938], [2.55, 5.073, 8.018], [4.798, 6.534, 8.162], [0.458, 6.299, 11.166], [4.228, 4.352, 10.11], [6.364, 1.635, 5.873], [6.797, 3.753, 10.494], [6.475, 1.238, 7.456], [8.251, 2.989, 10.606], [3.366, 1.736, 6.227], [7.773, 1.135, 8.439], [0.888, 9.844, 7.528], [10.256, 6.19, 14.673], [8.456, 7.984, 7.106], [6.737, 3.186, 5.628], [3.104, 5.45, 12.244], [7.523, 0.033, 9.651], [1.851, 8.677, 5.344], [4.739, 2.917, 19.698], [4.607, 2.201, 23.458], [9.94, 4.664, 20.208], [8.166, 3.266, 19.798], [9.748, 5.93, 18.45], [2.856, 1.053, 23.882], [4.716, 6.993, 18.375], [2.948, 5.818, 16.615], [2.854, 10.118, 22.355], [6.36, 10.117, 22.353], [2.92, 7.393, 20.092], [4.607, 3.454, 21.876], [2.595, 4.623, 20.175], [6.359, 8.744, 23.823], [9.857, 8.743, 23.834], [8.118, 8.706, 21.871], [4.231, 9.434, 17.828], [2.855, 6.305, 23.883], [6.422, 7.317, 20.085], [4.607, 0.729, 22.067], [9.854, 4.863, 22.359], [8.107, 5.982, 22.063], [6.358, 1.052, 23.881], [2.806, 2.1, 19.938], [6.399, 5.816, 18.643], [4.606, 7.452, 23.455], [3.08, 5.89, 18.711], [1.099, 8.706, 21.871], [8.109, 3.456, 21.874], [9.867, 9.855, 20.271], [8.158, 4.588, 18.304], [4.942, 5.96, 14.282], [1.106, 0.733, 22.066], [2.854, 4.865, 22.361], [4.606, 5.979, 22.068], [1.071, 3.196, 19.723], [6.302, 9.822, 20.122], [6.358, 3.494, 23.829], [1.325, 6.627, 14.408], [8.109, 0.732, 22.063], [1.012, 9.666, 18.248], [1.214, 6.822, 18.355], [1.106, 3.454, 21.879], [2.853, 8.745, 23.823], [6.357, 6.304, 23.882], [8.109, 2.199, 23.456], [6.357, 4.866, 22.358], [3.756, 7.05, 13.223], [4.608, 8.704, 21.871], [6.618, 2.083, 19.534], [2.914, 9.901, 20.143], [2.803, 0.588, 18.41], [8.976, 1.911, 17.291], [6.404, 4.528, 20.267], [8.316, 9.85, 18.163], [8.108, 7.452, 23.454], [9.809, 7.365, 19.889], [9.852, 3.491, 23.832], [8.046, 8.563, 19.723], [1.116, 8.397, 19.819], [1.103, 7.452, 23.455], [0.517, 4.269, 17.912], [9.854, 6.3, 23.883], [9.857, 10.114, 22.356], [9.857, 1.048, 23.884], [1.104, 5.98, 22.067], [4.692, 8.525, 19.749], [8.002, 7.118, 18.116], [4.485, 1.638, 18.146], [9.93, 0.506, 18.55], [2.857, 3.494, 23.834], [1.106, 2.199, 23.461], [9.821, 2.04, 19.929], [5.827, 8.353, 10.13], [8.487, 9.317, 11.829], [5.082, 8.002, 12.21], [6.267, 5.629, 16.585], [9.264, 7.113, 13.691], [4.616, 4.438, 18.405], [2.096, 8.18, 12.178], [1.123, 1.751, 18.07], [10.093, 9.649, 13.893], [6.501, 0.663, 17.731], [5.616, 9.83, 13.574], [1.706, 9.93, 13.671], [1.741, 7.611, 16.277], [7.583, 7.265, 15.82], [0.018, 2.981, 16.277], [4.642, 4.639, 15.805], [9.998, 6.764, 16.246]]}, "structure_after_r2SCAN": {"cell_angstrom": [10.5, 10.5, 29.0], "elements": "O Si Si O O Si Si O O Si O O Si O O O O O Si O O O O O O O O O Si O O Si O O O Si Si O O O Si O O O Si O O Si O O Si Si Si O Si O O O O Si O O Si Si Si O Si Si O O O O Hf Hf O Hf Hf O O O Hf Hf O O O O O O O O O O Hf O O O Hf Hf Hf O O O O O O Hf O Hf O O O O O O O O O Hf Hf Hf O O O Hf O O O Hf O O Hf Hf Hf O O Hf O O Hf O O Hf O Hf O Ca O O O O O O O O Ca Ca Bi Bi Ca Bi Bi O", "tags": "100010111110100100110000101010101110111100001000010111000110101000100110121112112212122212122221121221112221121211222221211111121211212222111122111111111111111111", "positions_angstrom": [[10.055, 0.019, 9.912], [2.773, 7.508, 5.998], [5.548, 6.995, 6.802], [3.584, 1.217, 7.743], [2.805, 1.091, 10.206], [3.217, 6.475, 8.508], [0.149, 4.905, 10.435], [2.424, 0.177, 15.753], [4.652, 9.854, 9.269], [3.758, 9.724, 15.769], [8.413, 2.453, 9.078], [2.497, 7.604, 7.597], [2.713, 1.434, 11.793], [8.548, 8.969, 5.84], [0.393, 4.509, 6.576], [1.183, 1.264, 12.326], [6.854, 7.806, 7.314], [10.115, 5.268, 8.939], [4.069, 0.813, 9.224], [9.431, 4.005, 11.051], [9.142, 8.653, 8.41], [6.147, 5.694, 6.04], [2.276, 0.732, 5.61], [8.913, 0.657, 7.377], [1.585, 4.169, 10.545], [10.33, 0.14, 5.232], [3.304, 2.932, 12.06], [8.212, 4.478, 7.283], [8.702, 0.104, 10.803], [4.796, 1.503, 5.46], [8.386, 1.583, 11.481], [2.027, 4.667, 6.53], [2.862, 6.806, 10.035], [8.817, 4.314, 14.479], [5.199, 1.949, 9.68], [0.05, 9.358, 8.83], [5.462, 3.528, 9.517], [3.572, 0.387, 12.688], [5.166, 10.381, 15.406], [3.465, 8.551, 14.613], [6.69, 4.342, 6.741], [7.545, 0.778, 5.116], [4.416, 7.71, 5.845], [2.776, 3.269, 6.12], [8.626, 8.57, 13.284], [5.593, 3.934, 7.883], [2.401, 5.958, 5.562], [9.656, 5.201, 7.392], [9.346, 6.672, 6.781], [7.348, 9.027, 14.106], [8.824, 0.057, 5.845], [3.063, 4.323, 11.274], [1.546, 7.433, 10.832], [0.938, 8.42, 9.731], [1.202, 10.078, 5.938], [2.55, 5.073, 8.018], [4.798, 6.534, 8.162], [0.38, 6.343, 11.138], [4.246, 4.412, 10.109], [6.364, 1.635, 5.873], [6.805, 3.771, 10.476], [6.475, 1.238, 7.456], [8.25, 3.001, 10.607], [3.366, 1.736, 6.227], [7.773, 1.135, 8.439], [0.888, 9.844, 7.528], [9.41, 5.796, 14.329], [8.456, 7.984, 7.106], [6.737, 3.186, 5.628], [3.206, 5.544, 12.287], [7.503, 0.039, 9.628], [1.851, 8.677, 5.344], [4.208, 2.86, 19.222], [4.11, 2.094, 22.976], [9.463, 4.54, 19.738], [7.664, 3.14, 19.368], [9.228, 5.804, 17.977], [2.359, 0.946, 23.4], [4.251, 6.886, 17.87], [2.56, 5.77, 16.021], [2.357, 10.012, 21.872], [5.863, 10.01, 21.871], [2.412, 7.264, 19.551], [4.11, 3.347, 21.394], [2.107, 4.526, 19.636], [5.862, 8.638, 23.341], [9.36, 8.636, 23.352], [7.621, 8.599, 21.389], [3.788, 9.364, 17.387], [2.358, 6.198, 23.401], [5.908, 7.206, 19.666], [4.11, 0.623, 21.585], [9.358, 4.757, 21.877], [7.61, 5.875, 21.581], [5.861, 0.945, 23.399], [2.303, 1.985, 19.501], [5.899, 5.686, 18.226], [4.11, 7.345, 22.973], [2.582, 5.795, 18.145], [0.602, 8.599, 21.389], [7.612, 3.349, 21.392], [9.409, 9.747, 19.768], [7.673, 4.455, 17.891], [5.084, 6.304, 14.093], [0.609, 0.626, 21.584], [2.357, 4.758, 21.879], [4.109, 5.872, 21.586], [0.566, 3.102, 19.23], [5.808, 9.717, 19.615], [5.862, 3.387, 23.347], [0.504, 5.882, 14.058], [7.612, 0.626, 21.58], [0.559, 9.569, 17.72], [0.72, 6.741, 17.737], [0.609, 3.348, 21.397], [2.356, 8.638, 23.34], [5.86, 6.197, 23.399], [7.612, 2.093, 22.974], [5.86, 4.759, 21.876], [3.934, 7.349, 12.934], [4.111, 8.597, 21.389], [6.098, 2.002, 19.1], [2.408, 9.78, 19.671], [2.316, 0.516, 17.996], [8.563, 1.696, 16.655], [5.859, 4.409, 19.803], [7.842, 9.714, 17.698], [7.612, 7.345, 22.972], [9.353, 7.251, 19.393], [9.356, 3.385, 23.35], [7.565, 8.438, 19.259], [0.634, 8.301, 19.305], [0.606, 7.346, 22.973], [0.019, 4.167, 17.402], [9.357, 6.193, 23.401], [9.36, 10.007, 21.874], [9.36, 0.942, 23.402], [0.608, 5.874, 21.585], [4.208, 8.387, 19.29], [7.466, 7.002, 17.707], [3.986, 1.554, 17.695], [9.462, 0.372, 18.019], [2.36, 3.388, 23.352], [0.609, 2.092, 22.979], [9.299, 1.925, 19.369], [6.088, 8.548, 9.971], [8.392, 9.305, 11.727], [5.259, 8.328, 11.972], [5.914, 5.348, 16.226], [8.572, 6.882, 13.35], [4.092, 4.328, 17.862], [2.084, 8.151, 12.158], [0.661, 1.663, 17.603], [10.037, 9.075, 13.811], [5.989, 0.491, 17.458], [5.677, 10.244, 13.277], [1.557, 10.07, 13.596], [1.035, 7.272, 15.577], [6.894, 7.214, 15.426], [-0.493, 2.876, 15.737], [4.292, 4.694, 15.219], [9.294, 6.512, 15.845]]}, "run_times": ["melt and quench of 2 cells with the learned potential PET-MAD, 64 runs (162 atoms): 3,067 to 6,773 s each on 4 vCPUs (AMD EPYC, Intel Xeon).", "r²SCAN relaxation, 128 runs (162 atoms): 112 to 903 s each on 16 vCPUs (AMD EPYC, Intel Xeon).", "HSE06 single point, 4 runs (162 atoms): 463 to 796 s each on 16 vCPUs (AMD EPYC)."]}